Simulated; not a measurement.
{"formula": "Li6TeS2", "space_group": "I4/mmm", "property": "orbital make-up of the electronic states", "method": {"name": "r²SCAN, with Löwdin's projections of the states", "program": "our DFT code", "known_error": "In our tests on 61 crystals, our DFT code and VASP agreed within 0.05 eV on a centre and 1 point on a share nine times in ten, but another choice of orbitals often changes a share by 10 to 60% of itself, and typically moves a centre by 0.1 eV, or by 0.3 for an early metal's d and 0.7 for a metal's p."}, "notes": ["Our DFT code projects the states on free atoms' orbitals, made orthogonal by Löwdin's method, and our own script averages over energy, so counts and shares are approximate.", "A shell's centre is the mean energy of the middle 80% of its filled states, over all its element's atoms, and its marks are the means around their 10% and 90% points. Its count includes its share of the bonds, so a formally empty shell has one too.", "Energies are from the valence-band top, and states are counted down to −17 eV. A shell may have gaps between its marks, so its centre is a mean and needn't be a level. Weight in a distant band can pull a mark far out, and the centre too.", "The shares of the highest filled and the lowest empty state are means over any states that are degenerate with them. Those within 0.3 eV can differ, since a flatter band nearby can outweigh that state.", "These states are calculated without spin–orbit coupling, which would split Te 5p.", "The remaining notes are on the crystal's structure and ground state.", "The gap in r²SCAN is typically 20 to 30% too narrow, by our tests."], "caution": "Some of these results are doubtful; see the notes after them.", "structure": {"cell": {"a": 4.199, "c": 18.11}, "sites": [["Li", "4d", 0, 0.5, 0.25], ["Li", "8g", 0, 0.5, 0.095], ["Te", "2a", 0, 0, 0], ["S", "4e", 0, 0, 0.3271]], "relaxed_in": "r²SCAN", "starting_structure": "a calculated one from the Alexandria database"}, "values": {"filled_shells": {"Te 5s": {"electrons_per_atom": 1.7, "centre_eV": -9.99, "lower_mark_eV": -10.2, "upper_mark_eV": -9.4}, "Te 5p": {"electrons_per_atom": 5.4, "centre_eV": -1.47, "lower_mark_eV": -2.8, "upper_mark_eV": -0.3}, "S 3p": {"electrons_per_atom": 5.4, "centre_eV": -2.26, "lower_mark_eV": -3.2, "upper_mark_eV": -1.4}}, "shares_within_0.3_eV_of_the_valence_band_top_percent": {"Te 5p": 91, "S 3p": 5, "the rest": 3}, "shares_within_0.3_eV_of_the_conduction_band_bottom_percent": {"S 3p": 2, "Te 5s": 1, "the rest": 97}, "shares_of_the_highest_filled_state_percent": {"Te 5p": 97, "the rest": 3}, "shares_of_the_lowest_empty_state_percent": {"the rest": 100}}, "ground_state": {"method": "r²SCAN", "program": "our DFT code", "energy_above_hull_meV_per_atom": 38, "magnetic_order": "none"}, "notes_on_the_results": {"notes": ["The rest of the states lies in shells that aren't named, such as most elements' outer s, or in no orbital, as between the atoms. At the conduction-band bottom it is so large that the named shells are a poor description. Most metals' empty p shells aren't projected on, so their neighbours' counts and shares take in part of that weight."]}, "run_times": {"this_property": ["Our DFT code, r²SCAN single point with density of states (9 atoms, 6×6×6 k-mesh, 14×14×14 k-mesh for the density of states): 9 s on 16 vCPUs (Intel Xeon)."]}}